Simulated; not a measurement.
{"formula": "YFeCo", "space_group": "Imma", "property": "magnetic ground state among collinear orders", "method": {"name": "r²SCAN", "program": "dft", "known_error": "On metals of V to Ni other than oxides and halides in our tests, it told rightly whether a magnet has a net moment or is an antiferromagnet in 82 of 96, made strong magnets' net moments 14% too large on average, and gave moments to 13 of 22 that have no magnetic order. Its competing phases and elements may have used any of our builds. Put on one zero, their energies agreed within 0.13 meV per atom in nine of ten, but about one magnetic run in fifty ended in another state."}, "notes": ["The moments are spins alone, and a site's is that within a sphere whose radius is about 0.4 of its atom's shortest bond.", "Moments that are too large can reverse the polarisation's sign, as they do in iron.", "r²SCAN puts the magnetic metals Cr, Fe and Co too low in energy beside many of their compounds, so one that has been made can seem unstable, most of all where that element is among its competing phases.", "In our tests r²SCAN made most magnetic metals' net moments too large, a few by over half. A weak moment can be several times too large, and even a large one may not be real."], "caution": "Some of these results are doubtful; see the notes after them.", "values": {"magnetic_order": "ferromagnetic", "kind_of_order_is_decided_in_this_method": true, "net_moment_μB_per_formula_unit": 3.1, "magnetisation_T": 0.75, "site_moments_μB": {"Y": -0.4, "Fe": 2.71, "Co": 1.6}, "spin_polarisation_at_fermi_level_percent": -40, "list_of_orders": [{"order": "parallel spins", "energy_meV_per_magnetic_atom": 0}, {"order": "spins opposed in 1/4 of the Co–Fe pairs at 2.56 Å, none of the Fe–Fe pairs at 2.61 Å and half of the Co–Co pairs at 2.63 Å", "energy_meV_per_magnetic_atom": 141}, {"order": "spins opposed in 1/4 of the Co–Fe pairs at 2.56 Å, half of the Fe–Fe pairs at 2.61 Å and half of the Co–Co pairs at 2.63 Å", "energy_meV_per_magnetic_atom": 197}]}, "structure": {"cell": {"a": 5.228, "b": 5.254, "c": 7.041}, "sites": [["Y", "4e", 0, 0.25, 0.6293], ["Fe", "4c", 0.25, 0.25, 0.25], ["Co", "4a", 0, 0, 0]], "relaxed_in": "r²SCAN", "starting_structure": "a calculated one from the Materials Project"}, "ground_state": {"method": "r²SCAN", "program": "dft", "energy_above_hull_meV_per_atom": 72}, "notes_on_the_results": {"notes": ["By their coarse meshes of k-points, the list's energies can be several meV off.", "The polarisation is averaged over about 0.1 eV, and is negative since it favours the minority spin.", "The opposed moments on Y are too small to count in the order's name, and over 0.5 μB they would make it ferrimagnetic.", "This is the lowest state found from 14 collinear starts. The list's distances and energies, per Fe or Co atom, are from rougher runs with fewer k-points, on the structure relaxed from parallel spins. With the two compared states relaxed and with the full k-points, the best other state lies 113 meV per Fe or Co atom higher. The list leaves out further states, from +219 up."]}}